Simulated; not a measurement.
{"formula": "AlV2F9", "space_group": "P-3m1", "property": "altermagnetism and spin splitting", "method": {"name": "r²SCAN+U (U = 1 eV on V)", "program": "dft", "known_error": "Its classing of a given order agreed with a second analysis for all 137 antiferromagnets in our tests, so it is as sure as the calculated order and structure."}, "notes": ["These values belong to the calculated collinear order, which may well not be the real one, and another order would have others.", "The remaining notes are on the crystal's structure and ground state.", "In our tests on five chlorides and bromides, the gap in r²SCAN with a U was up to 1.5 eV too narrow. We have tested no fluoride, whose gap may be several eV too narrow.", "r²SCAN+U can choose the wrong magnetic order, or give one to a crystal that really has none."], "caution": "The crystal's structure or ground state is in some doubt; see the notes after the results.", "structure": {"cell": {"a": 5.348, "c": 6.552}, "sites": [["Al", "1a", 0, 0, 0], ["V", "2d", "1/3", "2/3", 0.3238], ["F", "3f", 0.5, 0, 0.5], ["F", "6i", 0.1597, 0.8403, 0.1575]], "relaxed_in": "r²SCAN+U (U = 1 eV on V)", "starting_structure": "a calculated one, made by putting other elements into a structure from the Materials Project or the Crystallography Open Database and relaxing it with the learned potential PET-OMat"}, "values": {"is_altermagnet": false, "largest_spin_moment_within_a_sphere_μB": 1.53}, "ground_state": {"method": "r²SCAN+U", "program": "dft", "energy_above_hull_meV_per_atom": 24, "magnetic_order": "antiferromagnetic", "kind_of_order_is_decided_in_this_method": false}, "notes_on_the_results": {"notes": ["In the calculated order, spins are opposed in all of the V–V pairs at 3.86 Å and in all at 5.25 Å. The real crystal's pattern can be another.", "It isn't an altermagnet, since an inversion takes one spin's atoms to the other's, which makes the two spins' bands the same at every k-point. It isn't ranked against other sorts of order, since a lower state was reached in which they weren't tried.", "The remaining notes are on the crystal's structure and ground state.", "The magnetic order is undecided, since a last start reached a state below the one that is given, and no other orders were tried there.", "Relaxed from bonds that are long and short in turn from ion to ion, which the starting structure's symmetry forbids, the crystal reaches a state with parallel spins that lies 7.2 meV per V below the state that is given, with a gap of about 1.5 eV. That shifts atoms by up to 0.10 Å, and the gain includes any tilts or other moves that come with it. So it would distort, and the values are the undistorted crystal's."]}}